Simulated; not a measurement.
{"formula": "KLiSe", "space_group": "P4/nmm", "property": "electric field gradients and quadrupole couplings", "method": {"name": "r²SCAN", "program": "dft", "known_error": "In our tests on 74 crystals, 83 quadrupole couplings of various elements lay typically 10% from the measured ones, and within 25% four times in five, though small ones can be far off."}, "notes": ["The gradients are for atoms at rest. Vzz is the tensor's principal value of largest size. A coupling is the size of eQVzz/h, for the isotope's tabulated quadrupole moment Q (Stone, IAEA, INDC(NDS)-0833, 2021).", "The remaining notes are on the crystal's structure and ground state.", "The gap in r²SCAN is typically 20 to 30% too narrow, by our tests."], "caution": "The crystal's structure or ground state is in some doubt; see the notes after the results.", "values": {"sites": {"K": {"Vzz_1e21_V_per_m2": 0.51, "asymmetry": 0.0, "isotope": "39K", "quadrupole_coupling_size_MHz": 0.747, "highest_NQR_line_MHz": 0.373}, "Li": {"Vzz_1e21_V_per_m2": 0.06, "asymmetry": 0.0, "Vzz_axis": "along c", "isotope": "7Li", "quadrupole_coupling_size_MHz": 0.058, "highest_NQR_line_MHz": 0.029}, "Se": {"Vzz_1e21_V_per_m2": 1.47, "asymmetry": 0.0}}}, "structure": {"origin_choice": 2, "cell": {"a": 4.498, "c": 7.227}, "sites": [["K", "2c", 0.25, 0.25, 0.3387], ["Li", "2a", 0.75, 0.25, 0], ["Se", "2c", 0.25, 0.25, 0.8076]], "relaxed_in": "r²SCAN", "starting_structure": "a measured one from the Crystallography Open Database"}, "ground_state": {"method": "r²SCAN", "program": "dft", "energy_above_hull_meV_per_atom": 0, "magnetic_order": "none"}, "notes_on_the_results": {"notes": ["The remaining notes are on the crystal's structure and ground state.", "Learned potentials relaxed some other structures of this formula and put them higher, and DFT didn't calculate them, so one may still be lower."]}, "run_times": {"this_property": ["r²SCAN single point with electric field gradients (6 atoms, 294 k-points): 5 s on 4 vCPUs (AMD EPYC)."]}}